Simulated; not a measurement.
{"property": "binding energies and charge levels of a defect pair", "host": "quartz-type GeO₂", "formula": "GeO2", "space_group": "P3_121", "defect": "a vacancy of O next to an interstitial H", "symbol": "v_O–H_i", "method": "The defects' values and the gaps are calculated by DFT, and not measured. The main ones are the hybrid HSE06's, with PBE0's and r²SCAN's beside them where those were obtained. The program is the DFT code, a plane-wave PAW code, at 420 eV, with one mean-value k-point in each supercell. In every functional the cell is held at r²SCAN's lattice, and the host's sites and the distances between them are r²SCAN's. At each charge r²SCAN relaxed many starts in the small cell (sites, bonds made or broken, spins and random moves), and the best of those in the main cell. HSE06 then relaxed the best few at the charges that might be stable, with further starts where a carrier might settle on one atom. PBE0, whose gap is wider, relaxed HSE06's lowest states again. Charged cells have Kumagai and Oba's correction (Phys. Rev. B 89, 195205), by our own code, with the static permittivity. Band edges are the perfect crystal's in the same functional, a hybrid's from a coarse mesh plus r²SCAN's change to a fine one, and they aren't shifted to the measured gap. As a check of the size, r²SCAN's lowest structures were relaxed again in the large cell. There is no spin–orbit coupling, dispersion term or vibrational energy. Each run's spin is collinear and fixed. Open shells with no net spin were tried only on dangling bonds in a covalent crystal, or where some moments had turned over by themselves. Holes on separate anions were mostly tried only with parallel spins, so their net spin is undecided.", "known_error": "Against 60 measured levels of pairs, most of them in Si and none a deep one in an oxide, this method's HSE06 missed by 0.09 eV on average and by at most 0.42, so close levels or spins may be in the wrong order, and 14 of the 60 came out metastable or at or beyond a band's edge. Against 18 measured binding energies HSE06 missed by 0.21 eV on average and by at most 0.74, nearly always binding too strongly. Other functionals' values weren't checked against measurements. Levels in wide-gap oxides and nitrides are probably less sure, since they move with the share of exact exchange. The large cell moved about 95% of r²SCAN's levels and bindings by 0.09 eV or less, though it tends to move a layered host's further. Searching 61 defects again, with three times the random moves, found a lower state in HSE06 for 5 of them, by 0.2 to 0.5 eV, and at 7 of 183 stable charges.", "definitions": "The two parts are nearest neighbours of their kinds of site, and an interstitial lies beside its partner or on an atom beside it. A binding energy is the separate parts' energy less the pair's, so it's positive where they attract. At a fixed charge the parts share it in the cheapest way that their counted states allow, which may leave a hole (h⁺) or an electron (e⁻) to the crystal. At a given Fermi level each has its own stable charge, and electrons come and go at that level. A neutral defect is the lowest of its neutral state and its charged ones with their carriers given to the crystal, at the band's edge or self-trapped. Each charge has the lowest sites, shape and spin that were found for it, so a level may join states on unlike sites. Levels are thermodynamic. Stable charges, structures and unlabelled values are HSE06's. A level at or just beyond an edge is of a localised state, and may lie inside the real gap, above all where HSE06's is too narrow. Another functional's values are for the same charges, from its own valence band, and may lie outside its own gap. They're left out where no such state was obtained in it, or its lowest isn't counted. A state isn't counted if a carrier has over 30% of its weight spread on the far half of the atoms, so shallow, hydrogen-like levels are missing, and such a donor or acceptor shows as charged across the gap. Nor is one in which the host breaks down at an extreme charge, by joining its anions with more holes than the parts bring or by further atoms leaving their sites, though most that have a milder charge's shape do count, as do most pairs with v_O at +2. Such states weren't searched in full. A state's energy is its cell's less the perfect cell's, with its electrons exchanged at the valence band's top and no reservoir for its atoms. Its nearest atoms are in Å from its middle. An atom's moment is the spin in its share of the cell, which can be a neighbour's dangling bond's. A small v is a vacancy.", "notes_with_values_in_HSE06_unless_they_name_another_method": ["Some of these results are doubtful; see the notes after them."], "band_gap_eV": {"HSE06": 5.47, "PBE0": 6.21, "r2SCAN": 4.22}, "binding_energies": {"at_fixed_charge": [{"reaction": "v_O(+2) + H_i(+1) → v_O–H_i(+3)", "binding_eV": {"HSE06": -0.78, "PBE0": -0.78, "r2SCAN": -0.75, "r2SCAN_in_the_large_cell": -0.97}}, {"reaction": "v_O(0) + H_i(+1) → v_O–H_i(+1)", "binding_eV": {"HSE06": 0.25, "PBE0": 0.25, "r2SCAN": 0.24, "r2SCAN_in_the_large_cell": 0.22}}, {"reaction": "v_O(0) + H_i(-1) → v_O–H_i(-1)", "binding_eV": {"HSE06": 0.48, "PBE0": 0.48, "r2SCAN": 0.5, "r2SCAN_in_the_large_cell": 0.47}}], "by_fermi_level_in_HSE06": [{"fermi_level": "the host's own trapped hole's", "reaction": "v_O(+2) + H_i(+1) → v_O–H_i(+3)", "binding_eV": {"HSE06": -0.78}}, {"fermi_level": "mid-gap", "reaction": "v_O(0) + H_i(+1) → v_O–H_i(+1)", "binding_eV": {"HSE06": 0.25}}, {"fermi_level": "the conduction band's bottom", "reaction": "v_O(0) + H_i(-1) → v_O–H_i(-1)", "binding_eV": {"HSE06": 0.48}}], "between_neutral_defects_in_HSE06": {"binding_eV": {"HSE06": 0.59}, "with_their_carriers_in_the_crystal": []}}, "stable_charges_in_HSE06": [3, 1, -1], "charge_transition_levels": [{"transition": "(+3/+1)", "above_valence_band_eV": {"HSE06": 1.99, "PBE0": 2.38, "r2SCAN": 1.13, "r2SCAN_in_the_large_cell": 0.99}, "below_conduction_band_in_HSE06_eV": 3.48}, {"transition": "(+1/-1)", "above_valence_band_eV": {"HSE06": 4.67, "PBE0": 5.07, "r2SCAN": 3.7, "r2SCAN_in_the_large_cell": 3.71}, "below_conduction_band_in_HSE06_eV": 0.79}], "levels_of_metastable_charges_between": [{"transition": "(+3/+2)", "above_valence_band_eV": {"HSE06": 2.59, "r2SCAN": 1.68}, "below_conduction_band_in_HSE06_eV": 2.88}, {"transition": "(+2/+1)", "above_valence_band_eV": {"HSE06": 1.39, "r2SCAN": 0.58}, "below_conduction_band_in_HSE06_eV": 4.08}, {"transition": "(+1/0)", "above_valence_band_eV": {"HSE06": 4.81, "r2SCAN": 3.77}, "below_conduction_band_in_HSE06_eV": 0.65}, {"transition": "(0/-1)", "above_valence_band_eV": {"HSE06": 4.54, "r2SCAN": 3.64}, "below_conduction_band_in_HSE06_eV": 0.93}], "parts_alone": {"v_O": {"stable_charges_in_HSE06": [2, 0], "charge_transition_levels": [{"transition": "(+2/0)", "above_valence_band_eV": {"HSE06": 2.5, "PBE0": 2.9, "r2SCAN": 1.62, "r2SCAN_in_the_large_cell": 1.58}, "below_conduction_band_in_HSE06_eV": 2.97}], "levels_of_metastable_charges_between": [{"transition": "(+2/+1)", "above_valence_band_eV": {"HSE06": 3.19, "r2SCAN": 2.24}, "below_conduction_band_in_HSE06_eV": 2.27}, {"transition": "(+1/0)", "above_valence_band_eV": {"HSE06": 1.81, "r2SCAN": 1.0}, "below_conduction_band_in_HSE06_eV": 3.66}], "levels_at_or_just_beyond_an_edge_in_HSE06": [{"transition": "(0/-1)", "above_valence_band_eV": {"HSE06": 5.76, "PBE0": 6.16, "r2SCAN": 4.67, "r2SCAN_in_the_large_cell": 4.69}, "below_conduction_band_in_HSE06_eV": -0.29, "below_conduction_band_in_PBE0_eV": 0.05}]}, "H_i": {"stable_charges_in_HSE06": [1, -1], "charge_transition_levels": [{"transition": "(+1/-1)", "above_valence_band_eV": {"HSE06": 4.79, "PBE0": 5.19, "r2SCAN": 3.84, "r2SCAN_in_the_large_cell": 3.84}, "below_conduction_band_in_HSE06_eV": 0.68}], "levels_of_metastable_charges_between": [{"transition": "(+1/0)", "above_valence_band_eV": {"HSE06": 5.16, "PBE0": 5.56, "r2SCAN": 4.15, "r2SCAN_in_the_large_cell": 4.14}, "below_conduction_band_in_HSE06_eV": 0.31}, {"transition": "(0/-1)", "above_valence_band_eV": {"HSE06": 4.42, "PBE0": 4.82, "r2SCAN": 3.52, "r2SCAN_in_the_large_cell": 3.53}, "below_conduction_band_in_HSE06_eV": 1.04}]}}, "states": [{"method": "HSE06", "charge": 3, "stable_for_fermi_levels_eV": [0.0, 1.99], "net_spin_μB": 0, "structure": "One Ge lies between the sites, with 4 O at 1.70 to 1.93 Å. One Ge lies between the sites, with 5 O at 1.70 to 2.11 Å. One H lies between the sites, with 1 O at 0.99 Å. A 4-fold site of Ge is empty, 4.44 Å from the Ge, 1.54 Å from the Ge and 1.95 Å from the H. A 2-fold site of O is empty, 3.03 Å from the Ge, 3.28 Å from the Ge and 2.81 Å from the H. A 4-fold site of Ge is empty, 1.30 Å from the Ge, 4.57 Å from the Ge and 4.14 Å from the H.", "energy_eV": {"HSE06": 544.38}, "of_which_Kumagai_Oba_correction_eV": 1.806, "nearest_atoms": ["Ge -1.95 1.71 1.95", "Ge 0.76 -2.24 -1.32", "H 2.27 -0.54 -0.43", "O 1.96 -0.80 -1.33", "O -0.46 -1.82 -2.43", "O -2.46 2.47 0.51", "O -2.41 0.06 1.86", "O 0.17 -2.02 0.33", "O -0.32 1.81 2.49", "O 2.79 -0.18 1.38", "O -2.90 2.77 3.27", "O 1.89 -3.58 -0.48", "O 1.97 -2.61 -3.00"], "next_state_found": {"method": "HSE06", "higher_by_eV": {"HSE06": 0.08}, "net_spin_μB": 0, "structure": "One Ge lies between the sites, with 4 O at 1.71 to 2.00 Å and 1 Ge at 2.71 Å. One Ge lies between the sites, with 4 O at 1.70 to 1.92 Å. One H lies between the sites, with 1 O at 0.97 Å. A 4-fold site of Ge is empty, 4.25 Å from the Ge, 1.32 Å from the Ge and 3.18 Å from the H. A 4-fold site of Ge is empty, 1.21 Å from the Ge, 4.46 Å from the Ge and 3.47 Å from the H. A 2-fold site of O is empty, 2.95 Å from the Ge, 3.05 Å from the Ge and 2.55 Å from the H."}}, {"method": "HSE06", "charge": 2, "stable_for_fermi_levels_eV": null, "net_spin_μB": 1, "structure": "One Ge lies between the sites, with 4 O at 1.70 to 1.92 Å. One H lies between the sites, with 1 O at 0.99 Å. A 4-fold site of Ge is empty, 1.33 Å from the Ge and 4.25 Å from the H. A 2-fold site of O is empty, 3.06 Å from the Ge and 2.59 Å from the H. The two empty sites are 1.75 Å apart. Those two atoms are 5.52 Å apart. Its largest moments, in μB, are 0.59 on Ge.", "energy_eV": {"HSE06": 546.967}, "of_which_Kumagai_Oba_correction_eV": 0.881}, {"method": "HSE06", "charge": 1, "stable_for_fermi_levels_eV": [1.99, 4.67], "net_spin_μB": 0, "structure": "One H lies between the sites, with 1 O at 1.00 Å. A 2-fold site of O is empty, 2.68 Å from the H. Of the host's other atoms, these have drawn together: Ge–Ge from 3.16 to 2.50 Å.", "energy_eV": {"HSE06": 548.355}, "of_which_Kumagai_Oba_correction_eV": 0.244, "nearest_atoms": ["H -0.41 0.51 1.17", "O -0.41 -0.49 1.20", "Ge 0.74 -1.25 -0.16", "Ge 1.46 0.66 -1.60", "O -0.39 2.27 0.90", "Ge -1.99 -1.06 2.01", "O -0.09 -2.73 -0.47"], "next_state_found": {"method": "HSE06", "higher_by_eV": {"HSE06": 0.15}, "net_spin_μB": 0, "structure": "One H lies between the sites, with 1 O at 0.99 Å. A 2-fold site of O is empty, 2.49 Å from the H. Of the host's other atoms, these have drawn together: Ge–Ge from 3.16 to 2.51 Å."}}, {"method": "HSE06", "charge": 0, "stable_for_fermi_levels_eV": null, "net_spin_μB": 1, "structure": "One H lies between the sites, with 1 O at 0.98 Å. A 2-fold site of O is empty, 2.67 Å from the H. Its largest moments, in μB, are 0.38 on Ge and 0.20 on Ge.", "energy_eV": {"HSE06": 553.167}, "of_which_Kumagai_Oba_correction_eV": 0}, {"method": "HSE06", "charge": -1, "stable_for_fermi_levels_eV": [4.67, 5.47], "net_spin_μB": 0, "structure": "One O lies between the sites, with 1 H at 0.96 Å, 2 Ge at 2.01 to 2.02 Å and 2 O at 2.52 Å. One H lies between the sites, with 1 O at 0.96 Å. A 2-fold site of O is empty, 1.67 Å from the O and 2.26 Å from the H. A 2-fold site of O is empty, 1.68 Å from the O and 2.26 Å from the H. The two empty sites are 3.02 Å apart. Those two atoms are 0.96 Å apart. Of the host's other atoms, these have drawn together: Ge–Ge from 3.16 to 2.50 Å and Ge–Ge from 3.16 to 2.51 Å.", "energy_eV": {"HSE06": 557.703}, "of_which_Kumagai_Oba_correction_eV": 0.261, "nearest_atoms": ["O -0.06 -0.10 0.00", "H -0.53 -0.94 0.00", "Ge -1.44 0.90 1.08", "Ge 0.43 1.31 2.69", "Ge 0.94 1.05 -2.68", "Ge 1.50 -0.80 -1.08", "O 0.76 -2.39 -0.65", "O -2.46 -0.54 0.65", "O 2.11 1.50 2.18", "O 0.25 2.60 -2.17"], "next_state_found": {"method": "HSE06", "higher_by_eV": {"HSE06": 0.09}, "net_spin_μB": 0, "structure": "One H lies between the sites, with 1 Ge at 1.53 Å. A 2-fold site of O is empty, 0.49 Å from the H."}}, {"method": "HSE06", "charge": -2, "stable_for_fermi_levels_eV": null, "net_spin_μB": 1, "structure": "One O lies between the sites, with 1 H at 0.97 Å and 1 Ge at 1.85 Å. One H lies between the sites, with 1 O at 0.97 Å. A 2-fold site of O is empty, 2.29 Å from the O and 2.32 Å from the H. A 2-fold site of O is empty, 1.55 Å from the O and 2.40 Å from the H. The two empty sites are 3.53 Å apart. Those two atoms are 0.97 Å apart. Of the host's other atoms, these have drawn together: Ge–Ge from 3.16 to 2.50 Å. Its largest moments, in μB, are 0.29 on Ge and 0.26 on Ge.", "energy_eV": {"HSE06": 564.2}, "of_which_Kumagai_Oba_correction_eV": 1.062}], "search": {"charges_tried": [-3, -2, -1, 0, 1, 2, 3], "r2SCAN_relaxations_in_the_small_cell": 461, "r2SCAN_relaxations_in_the_main_cell": 62, "HSE06_relaxations": 28}, "host_crystal": {"lattice": "relaxed in r²SCAN", "primitive_cell_Å": ["4.9865 0.0000 0.0000", "-2.4932 4.3184 0.0000", "0.0000 0.0000 5.6772"], "atoms_Å": ["Ge 2.2495 0.0000 1.8924", "Ge -1.1247 1.9481 3.7848", "Ge 1.3685 2.3703 0.0000", "O -1.2737 3.0090 2.4028", "O 0.5242 1.7109 4.2952", "O 0.7495 3.9169 0.5104", "O 3.2427 0.4015 3.2744", "O 1.2196 1.3094 1.3820", "O 3.0174 2.6075 5.1668"], "static_permittivity_in_r2SCAN_xx_yy_zz": [5.9, 5.9, 6.0], "supercells": {"small": {"atoms": 72, "nearest_image_Å": 10.3}, "main": {"atoms": 126, "nearest_image_Å": 12.4, "matrix": [[0, 1, -2], [2, -1, 0], [-3, -2, 0]], "k_point": [0.23, 0.353, -0.208]}, "large": {"atoms": 270, "nearest_image_Å": 16}}}, "notes_on_the_results": {"notes_with_values_in_HSE06_unless_they_name_another_method": ["v_O–H_i(+3) moves, in r²SCAN, by +0.29 eV in the large cell, so its energy isn't converged with the size.", "v_O–H_i(+3) fits a point charge poorly, so its correction may be off by 0.3 eV, by a rough estimate.", "H_i(-1) has more of the host's atoms off their sites than at +1, so its further carriers may be held by the rearranged host as much as by the defect.", "In HSE06 the host traps a hole by itself, 0.03 eV from the band's edge, so a further one that a defect holds no more than 0.05 eV deeper isn't counted."]}, "run_times": ["search of many r²SCAN relaxations, four at a time, in the small cell, 12 runs (71 to 73 atoms): 873 to 1,938 s each on 16 vCPUs (AMD EPYC).", "r²SCAN relaxation, in the main cell, 63 runs: 32 to 320 s each on 8 vCPUs (AMD EPYC, Intel Xeon).", "HSE06 band edges, in the primitive cell (9 atoms): 16 s on 32 vCPUs (AMD EPYC).", "r²SCAN band edges, in the primitive cell, 2 runs (9 atoms): 5 to 15 s each on 32 vCPUs (AMD EPYC).", "HSE06 relaxation, in the main cell, 29 runs: 5 to 16 s each on one H100.", "r²SCAN relaxation, in the large cell, 3 runs: 4 to 8 s each on one H100.", "r²SCAN relaxation, in the large cell: 152 s on 16 vCPUs (AMD EPYC).", "PBE0 relaxation, in the main cell, 4 runs: 5 to 6 s each on one H100.", "PBE0 band edges, in the primitive cell (9 atoms): 15 s on 32 vCPUs (AMD EPYC)."]}